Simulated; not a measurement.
{"formula": "La2Sn5", "space_group": "Cmmm", "property": "orbital make-up of the electronic states", "method": {"name": "r²SCAN, with Löwdin's projections of the states", "program": "our DFT code", "known_error": "In our tests on 61 crystals, our DFT code and VASP agreed within 0.05 eV on a centre and 1 point on a share nine times in ten, but another choice of orbitals often changes a share by 10 to 60% of itself, and typically moves a centre by 0.1 eV, or by 0.3 for an early metal's d and 0.7 for a metal's p."}, "notes": ["Our DFT code projects the states on free atoms' orbitals, made orthogonal by Löwdin's method, and our own script averages over energy, so counts and shares are approximate.", "A shell's centre is the mean energy of the middle 80% of its filled states, over all its element's atoms, and its marks are the means around their 10% and 90% points. Its count includes its share of the bonds, so a formally empty shell has one too.", "Energies are from the Fermi level, and states are counted down to −12 eV, or −17 for La 5d, Sn 5s and Sn 5p. A shell may have gaps between its marks, so its centre is a mean and needn't be a level. Weight in a distant band can pull a mark far out, and the centre too.", "Densities of states are of both spins, and are converged to about 5%, except beside narrow peaks and in dips. Those at the Fermi level are averaged over about 0.1 eV, so beside a steep edge they take in its tail.", "The rest of the states lies in shells that aren't named, such as most elements' outer s, or in no orbital, as between the atoms. Most metals' empty p shells aren't projected on, so their neighbours' counts and shares take in part of that weight.", "The d shell of La is wide enough to take in part of the neighbours' states, so its weight in the filled states and at the Fermi level can be too high.", "The f shell of La is empty in the free atom, so its count is mixed in from other states, and its weight in the filled states and at the Fermi level depends much on the projection.", "These states are calculated without spin–orbit coupling, which would split Sn 5p."], "caution": "The crystal's structure or ground state is in some doubt; see the notes after the results.", "values": {"filled_shells": {"La 5d": {"electrons_per_atom": 2.3, "centre_eV": -2.54, "lower_mark_eV": -7.2, "upper_mark_eV": -0.6}, "La 4f": {"electrons_per_atom": 0.2, "centre_eV": -1.24, "lower_mark_eV": -4.5, "upper_mark_eV": -0.2}, "Sn 5s": {"electrons_per_atom": 1.5, "centre_eV": -7.01, "lower_mark_eV": -9.2, "upper_mark_eV": -3.1}, "Sn 5p": {"electrons_per_atom": 2.4, "centre_eV": -2.45, "lower_mark_eV": -6.5, "upper_mark_eV": -0.6}}, "states_at_the_fermi_level_per_eV_per_atom": 0.37, "mean_states_per_eV_per_atom_in_ranges_from_the_fermi_level": {"−1.5 to 0 eV": 0.56, "−0.3 to 0 eV": 0.46, "0 to 0.3 eV": 0.38, "0 to 1.5 eV": 0.57}, "shares_at_the_fermi_level_percent": {"Sn 5p": 54, "La 5d": 26, "La 4f": 9, "Sn 5s": 8, "the rest": 3}, "states_at_the_fermi_level_per_eV_per_atom_of_its_element": {"La 5d": 0.33, "La 4f": 0.11, "Sn 5s": 0.039, "Sn 5p": 0.28}}, "structure": {"cell": {"a": 4.639, "b": 36.476, "c": 4.716}, "sites": [["La", "4i", 0, 0.2985, 0], ["La", "4i", 0, 0.4326, 0], ["Sn", "2a", 0, 0, 0], ["Sn", "2c", 0.5, 0, 0.5], ["Sn", "4i", 0, 0.1357, 0], ["Sn", "4j", 0, 0.0727, 0.5], ["Sn", "4j", 0, 0.2234, 0.5], ["Sn", "4j", 0, 0.3638, 0.5]], "relaxed_in": "r²SCAN", "starting_structure": "a measured one from the Crystallography Open Database"}, "ground_state": {"method": "r²SCAN", "program": "our DFT code", "energy_above_hull_meV_per_atom": 0, "magnetic_order": "none"}, "notes_on_the_results": {"notes": ["Within 1.5 eV of the Fermi level the density of states, per eV and atom and averaged over about 0.1 eV, is highest (0.80) at the upper end of that range. Within 1.5 eV of the Fermi level it is lowest (0.34) at +0.05 eV.", "The remaining notes are on the crystal's structure and ground state.", "Learned potentials relaxed some other structures of this formula and put them higher, and DFT didn't calculate them, so one may still be lower."]}, "run_times": {"this_property": ["Our DFT code, r²SCAN single point with density of states (14 atoms, 8×8×8 k-mesh, 14×14×14 k-mesh for the density of states): 2.3 min on 16 vCPUs (AMD EPYC)."]}}